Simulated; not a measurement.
{"material": "NiSi on GaSb(001)", "family": "semiconductors under one contact", "design": {"semiconductor": "GaSb", "face": "(001)", "contact": "NiSi"}, "name": "NiSi on GaSb(001)", "semiconductor": "GaSb", "semiconductor_face": "(001)", "contact": "NiSi", "contact_structure": "MnP type", "contact_space_group": "Pnma", "spin": "none, so any magnetic order is left out", "terminating_element": null, "segregated_element": null, "method": "Periodic cells of alternating semiconductor and contact, each with two interfaces and its own orientation of the contact, which takes the strain. The learned potential PET-MAD chose each cell's endings and arrangement. Our DFT code then relaxed all but the semiconductor's middle in r²SCAN (PAW, 480 eV). A barrier joins r²SCAN's Fermi level to the bulk's HSE06 band edges through the electrostatic potential in that middle, with spin–orbit coupling in the valence edge. It and the interface energy are means of the cell's two interfaces. The interface energy is against the bulk semiconductor and the strained contact, whose strain energy is the learned potential's, at the chemical potentials given, and against the pure element for any added atoms. A relaxation has settled once its forces are under 0.12 eV/Å and the next step promises under 0.03 eV, or once they are under 0.35 eV/Å and two steps have gained under 0.03 eV.", "check_against_measurements": {"summary": "The calculated electron barriers were compared with 84 published values, for cleanly laid metals and a few silicides on 16 semiconductors, and their difference between two semiconductors under one contact was 0.42 eV off (root mean square), or 0.38 eV without two partly finished cases. Diamond, SiC, GaN and ZnO were then set aside, as their barriers had been 0.6 to 1.2 eV off in separate checks of changing the contact, and on the other eleven it was 0.30 eV off, against 0.58 eV for predicting none, with barriers that were 0.16 eV too low on average, and nearly 0.4 eV on ZnS, ZnTe and CdTe. The difference between two contacts on one III–V crystal was worse than predicting none, and so was that between two nitrides or other such compounds on Si or Ge. On Ge, counting a later comparison, six of the seven contacts that were calculated under 0.35 eV measure 0.49 to 0.60. The ordered alloys, InAs, GaSb, AlSb, AlP, BP, BAs, BeTe, CdSe, the polar faces of CdS, compound contacts on any of these but Si and Ge, hole barriers, interface energies and the effect of changing the face are unchecked.", "properties": {"electron barrier": {"bar": "missed, with an error in a change of 0.42 eV, against a bar of 0.40 and 1.50 for predicting no change, once two partly finished cases are counted", "least_change_taken_as_resolved": "0.45 eV"}}, "failed": {"a barrier's change between two contacts on one III–V crystal": "an error in a change of 0.22 eV, against a bar of 0.40 and 0.17 for predicting no change", "a barrier's change between two nitrides or other such compounds on Si or Ge": "an error in a change of 0.36 eV, against a bar of 0.40 and 0.26 for predicting no change"}}, "notes": ["every interface is clean and at 0 K; the search lets the outer 3 to 4 Å of each crystal mix, which for a reactive metal can take up most or all of the contact, as that may be only 11 Å thick", "the search is short and can miss the lowest arrangement, and the barriers have no image lowering or band bending", "the k-mesh is shifted to leave out the zone's centre, so states at a band's very edge aren't sampled; a negative barrier means that the Fermi level lies in the band, and its size is rough", "VASP supplied the band edges' small steps from the k-mesh to the true extrema, and the spin–orbit shift"], "caution": "Some of these results are doubtful; see the notes after them.", "electron_barrier_eV": 0.46, "hole_barrier_eV": 0.08, "hse06_band_gap_eV": 0.54, "interface_energy_J_per_m2": 1.23, "values_are": "means over the cells", "cells_without_a_result": 0, "barrier_standard_error_eV": 0.07, "barrier_standard_error_is": "from the 0.14 eV by which such a contact's cells usually scatter", "chemical_potentials_against_the_elements_eV": {"Ga": -0.23, "Sb": -0.23, "Ni": -0.48, "Si": -0.48}, "cells": [{"contact_face": "(100)", "contact_strains_percent": [5.5, -4.4], "area_angstrom2": 112.8, "formula": "Ga55Ni71Sb48Si60", "electron_barrier_eV": 0.58, "hole_barrier_eV": -0.04, "interface_energy_J_per_m2": 1.24, "rough_electron_barriers_at_the_semiconductors_upper_and_lower_faces_from_the_field_in_its_middle_eV": [0.76, 0.4], "k_mesh": [4, 2, 1], "largest_force_eV_per_angstrom": 0.064, "relaxation_settled": true, "thickest_mixed_layer_angstrom": 0.0, "contact_atoms": 131, "contact_atoms_over_3.6_angstrom_from_the_semiconductors": 86, "structure_from_the_learned_potential": {"lattice_angstrom": [[4.336, 8.672, 0.0], [-8.672, 8.672, 0.0], [1.979, -0.171, 39.125]], "species": ["Ni", "Ni", "Ni", "Ni", "Ni", "Ni", "Ni", "Ni", "Ni", "Ni", "Ni", "Ni", "Si", "Si", "Si", "Si", "Si", "Si", "Si", "Si", "Si", "Si", "Si", "Si", "Ni", "Ni", "Ni", "Ni", "Ni", "Ni", "Ni", "Ni", "Ni", "Ni", "Ni", "Ga", "Ga", "Ga", "Ga", "Ga", "Sb", "Ga", "Sb", "Ga", "Sb", "Sb", "Sb", "Sb", "Ga", "Ga", "Ga", "Ga", "Ga", "Ga", "Sb", "Sb", "Sb", "Sb", "Sb", "Sb", "Ga", "Ga", "Ga", "Ga", "Ga", "Ga", "Sb", "Sb", "Sb", "Sb", "Sb", "Sb", "Ga", "Ga", "Ga", "Ga", "Ga", "Ga", "Sb", "Sb", "Sb", "Sb", "Sb", "Sb", "Ga", "Ga", "Ga", "Ga", "Ga", "Ga", "Sb", "Sb", "Sb", "Sb", "Sb", "Sb", "Ga", "Ga", "Ga", "Ga", "Ga", "Ga", "Sb", "Sb", "Sb", "Sb", "Sb", "Sb", "Ga", "Ga", "Ga", "Ga", "Ga", "Ga", "Sb", "Sb", "Sb", "Sb", "Sb", "Sb", "Ga", "Ga", "Ga", "Ga", "Ga", "Ga", "Sb", "Sb", "Sb", "Sb", "Ga", "Ga", "Sb", "Sb", "Ga", "Ga", "Ga", "Ga", "Ni", "Ni", "Ni", "Ni", "Ni", "Ni", "Ni", "Ni", "Ni", "Ni", "Ni", "Ni", "Si", "Si", "Si", "Si", "Si", "Si", "Si", "Si", "Si", "Si", "Si", "Si", "Ni", "Ni", "Ni", "Ni", "Ni", "Ni", "Ni", "Ni", "Ni", "Ni", "Ni", "Ni", "Si", "Si", "Si", "Si", "Si", "Si", "Si", "Si", "Si", "Si", "Si", "Si", "Ni", "Ni", "Ni", "Ni", "Ni", "Ni", "Ni", "Ni", "Ni", "Ni", "Ni", "Ni", "Si", "Si", "Si", "Si", "Si", "Si", "Si", "Si", "Si", "Si", "Si", "Si", "Ni", "Ni", "Ni", "Ni", "Ni", "Ni", "Ni", "Ni", "Ni", "Ni", "Ni", "Ni", "Si", "Si", "Si", "Si", "Si", "Si", "Si", "Si", "Si", "Si", "Si", "Si"], "cartesian_positions_angstrom": [[-1.378, 2.18, -15.065], [0.091, 5.096, -15.019], [-3.578, 10.94, -15.007], [-2.176, 13.724, -14.997], [-2.611, 4.778, -14.998], [-3.409, 16.241, -14.984], [1.414, 8.066, -14.937], [-5.048, 7.951, -14.968], [-6.235, 10.589, -14.985], [-4.762, 13.649, -14.95], [0.269, 10.598, -14.934], [-1.167, 7.698, -14.893], [-3.022, 8.734, -14.125], [-4.569, 5.802, -14.146], [0.542, 2.995, -14.11], [3.378, 8.82, -14.027], [-1.678, 11.7, -14.01], [1.927, 6.041, -13.912], [-5.063, 11.914, -13.486], [-6.621, 8.828, -13.459], [-2.622, 3.044, -13.374], [-1.246, 5.745, -13.332], [-3.395, 14.58, -13.232], [0.076, 8.864, -13.169], [-4.623, 9.724, -13.01], [-0.73, 1.949, -12.519], [-3.198, 5.134, -12.486], [0.676, 4.649, -12.492], [-0.291, 11.029, -12.45], [2.082, 7.862, -12.398], [-3.997, 16.595, -12.431], [-1.478, 13.507, -12.415], [-1.847, 7.731, -12.384], [-6.834, 10.88, -12.394], [-5.371, 13.841, -12.361], [-4.304, 7.363, -12.112], [-2.502, 10.256, -11.783], [0.154, 6.725, -11.389], [1.641, 10.15, -11.235], [-1.254, 3.954, -11.037], [-3.562, 12.777, -10.84], [0.516, 0.978, -10.725], [-6.651, 6.906, -10.74], [-5.232, 9.96, -10.711], [0.208, 12.581, -10.544], [2.013, 3.964, -10.442], [-2.052, 8.342, -9.914], [2.087, 7.952, -9.795], [-0.211, 4.275, -8.667], [-4.368, 8.779, -8.61], [-8.592, 8.733, -8.465], [-0.008, 8.626, -8.308], [-3.317, 13.024, -8.165], [-0.824, 13.007, -8.119], [-0.03, 2.215, -6.924], [-0.026, 6.376, -6.92], [0.001, 10.831, -6.857], [-4.379, 6.592, -6.964], [-4.294, 10.869, -6.927], [-4.276, 15.198, -6.959], [-2.168, 15.176, -5.366], [-6.504, 10.84, -5.366], [2.168, 6.504, -5.366], [2.168, 10.84, -5.366], [-2.168, 6.504, -5.366], [-2.168, 10.84, -5.366], [-6.504, 8.672, -3.833], [-6.504, 13.008, -3.833], [2.168, 8.672, -3.833], [-2.168, 4.336, -3.833], [-2.168, 8.672, -3.833], [-2.168, 13.008, -3.833], [0.0, 13.008, -2.3], [-4.336, 8.672, -2.3], [-4.336, 13.008, -2.3], [4.336, 8.672, -2.3], [0.0, 4.336, -2.3], [0.0, 8.672, -2.3], [-4.336, 6.504, -0.766], [-4.336, 10.84, -0.766], [-4.336, 15.176, -0.766], [0.0, 2.168, -0.766], [0.0, 6.504, -0.766], [0.0, 10.84, -0.766], [2.168, 10.84, 0.766], [-2.168, 6.504, 0.766], [-2.168, 10.84, 0.766], [-2.168, 15.176, 0.766], [-6.504, 10.84, 0.766], [2.168, 6.504, 0.766], [-2.168, 4.336, 2.3], [-2.168, 8.672, 2.3], [-2.168, 13.008, 2.3], [-6.504, 8.672, 2.3], [-6.504, 13.008, 2.3], [2.168, 8.672, 2.3], [4.336, 8.672, 3.833], [0.0, 4.336, 3.833], [0.0, 8.672, 3.833], [0.0, 13.008, 3.833], [-4.336, 8.672, 3.833], [-4.336, 13.008, 3.833], [0.0, 2.168, 5.366], [0.0, 6.504, 5.366], [0.0, 10.84, 5.366], [-4.336, 6.504, 5.366], [-4.336, 10.84, 5.366], [-4.336, 15.176, 5.366], [-2.172, 15.195, 6.953], [-6.501, 10.809, 6.876], [2.169, 6.509, 6.942], [2.166, 10.853, 6.898], [-2.163, 6.495, 6.96], [-2.172, 10.835, 6.864], [-6.462, 12.954, 8.418], [-2.259, 12.965, 8.441], [-2.09, 8.718, 8.456], [2.146, 8.709, 8.466], [-6.526, 8.714, 8.524], [-2.128, 4.298, 8.536], [-0.06, 11.967, 9.572], [-4.277, 9.739, 9.633], [0.104, 3.432, 9.747], [-0.067, 0.916, 9.781], [0.049, 9.498, 9.959], [-4.394, 12.251, 9.982], [-4.674, 6.732, 11.894], [2.355, 6.581, 11.923], [-2.866, 9.467, 12.097], [-1.159, 12.455, 12.089], [0.599, 3.832, 12.122], [-0.669, 0.816, 12.196], [-1.078, 6.602, 12.414], [-6.197, 9.749, 12.478], [-4.658, 12.667, 12.485], [0.419, 9.535, 12.502], [-2.559, 3.724, 12.786], [-3.347, 15.329, 12.781], [-3.111, 7.626, 13.845], [2.0, 4.93, 13.858], [-1.566, 10.684, 13.878], [0.849, 7.492, 13.889], [0.563, 2.132, 13.908], [3.42, 7.764, 13.93], [2.264, 10.353, 13.942], [-4.426, 5.076, 13.944], [-4.234, 10.519, 13.936], [-2.771, 13.259, 13.953], [-5.749, 7.583, 13.976], [-0.622, 4.578, 14.014], [-1.096, 8.553, 14.673], [-6.146, 11.565, 14.743], [-7.669, 8.683, 14.759], [0.34, 11.53, 14.783], [-4.713, 14.337, 14.778], [-2.463, 5.698, 14.821], [-4.362, 8.671, 15.457], [0.685, 5.746, 15.5], [-2.912, 11.513, 15.502], [2.092, 8.628, 15.508], [-1.517, 14.462, 15.523], [-0.791, 2.84, 15.535], [-2.45, 7.555, 16.375], [-1.015, 10.394, 16.378], [-6.067, 13.317, 16.407], [-7.517, 10.443, 16.408], [-3.905, 4.658, 16.411], [-4.642, 16.196, 16.404], [0.185, 7.805, 16.451], [-6.3, 7.878, 16.454], [-4.853, 10.722, 16.457], [1.639, 10.687, 16.484], [-3.399, 13.568, 16.487], [-1.213, 4.929, 16.524], [-1.474, 12.478, 17.376], [-4.375, 6.744, 17.366], [-0.758, 0.929, 17.381], [-2.937, 9.606, 17.372], [0.694, 3.827, 17.4], [2.116, 6.716, 17.379], [-4.746, 12.494, 18.071], [-3.282, 15.393, 18.035], [0.302, 9.592, 18.057], [-6.187, 9.63, 18.06], [-2.571, 3.824, 18.06], [-1.141, 6.734, 18.068], [-1.607, 10.694, 18.976], [-4.48, 4.926, 18.958], [3.456, 7.81, 18.965], [-3.049, 7.818, 18.977], [0.572, 2.033, 18.981], [2.022, 4.929, 18.986], [-2.816, 13.315, 19.027], [-5.709, 7.552, 19.024], [2.228, 10.418, 19.034], [-4.269, 10.422, 19.034], [-0.65, 4.658, 19.049], [0.783, 7.529, 19.037], [0.314, 11.514, 19.931], [-2.571, 5.743, 19.956], [-7.629, 8.623, 19.934], [-1.128, 8.631, 19.96], [-6.184, 11.53, 19.972], [-4.725, 14.419, 19.929], [-2.94, 11.536, 20.626], [-1.471, 14.406, 20.606], [2.113, 8.627, 20.62], [-4.388, 8.625, 20.64], [-0.768, 2.844, 20.626], [0.694, 5.749, 20.644], [-1.019, 10.436, 21.547], [-3.909, 4.618, 21.529], [-4.653, 16.221, 21.52], [-2.464, 7.541, 21.551], [-7.524, 10.4, 21.535], [-6.046, 13.35, 21.554], [-3.397, 13.632, 21.596], [-6.312, 7.78, 21.591], [1.642, 10.698, 21.598], [-4.84, 10.705, 21.606], [-1.225, 4.919, 21.6], [0.204, 7.82, 21.622], [-1.511, 12.516, 22.504], [-4.37, 6.686, 22.512], [-0.789, 0.938, 22.514], [-2.926, 9.608, 22.503], [0.718, 3.819, 22.494], [2.125, 6.744, 22.544], [-4.677, 12.541, 23.212], [-3.398, 15.45, 23.203], [0.324, 9.642, 23.221], [-6.167, 9.54, 23.178], [-2.575, 3.793, 23.18], [-1.13, 6.711, 23.207]]}, "structure_relaxed_in_r2scan": {"lattice_angstrom": [[4.336, 8.672, 0.0], [-8.672, 8.672, 0.0], [2.006, -0.183, 39.162]], "species": ["Ni", "Ni", "Ni", "Ni", "Ni", "Ni", "Ni", "Ni", "Ni", "Ni", "Ni", "Ni", "Si", "Si", "Si", "Si", "Si", "Si", "Si", "Si", "Si", "Si", "Si", "Si", "Ni", "Ni", "Ni", "Ni", "Ni", "Ni", "Ni", "Ni", "Ni", "Ni", "Ni", "Ga", "Ga", "Ga", "Ga", "Ga", "Sb", "Ga", "Sb", "Ga", "Sb", "Sb", "Sb", "Sb", "Ga", "Ga", "Ga", "Ga", "Ga", "Ga", "Sb", "Sb", "Sb", "Sb", "Sb", "Sb", "Ga", "Ga", "Ga", "Ga", "Ga", "Ga", "Sb", "Sb", "Sb", "Sb", "Sb", "Sb", "Ga", "Ga", "Ga", "Ga", "Ga", "Ga", "Sb", "Sb", "Sb", "Sb", "Sb", "Sb", "Ga", "Ga", "Ga", "Ga", "Ga", "Ga", "Sb", "Sb", "Sb", "Sb", "Sb", "Sb", "Ga", "Ga", "Ga", "Ga", "Ga", "Ga", "Sb", "Sb", "Sb", "Sb", "Sb", "Sb", "Ga", "Ga", "Ga", "Ga", "Ga", "Ga", "Sb", "Sb", "Sb", "Sb", "Sb", "Sb", "Ga", "Ga", "Ga", "Ga", "Ga", "Ga", "Sb", "Sb", "Sb", "Sb", "Ga", "Ga", "Sb", "Sb", "Ga", "Ga", "Ga", "Ga", "Ni", "Ni", "Ni", "Ni", "Ni", "Ni", "Ni", "Ni", "Ni", "Ni", "Ni", "Ni", "Si", "Si", "Si", "Si", "Si", "Si", "Si", "Si", "Si", "Si", "Si", "Si", "Ni", "Ni", "Ni", "Ni", "Ni", "Ni", "Ni", "Ni", "Ni", "Ni", "Ni", "Ni", "Si", "Si", "Si", "Si", "Si", "Si", "Si", "Si", "Si", "Si", "Si", "Si", "Ni", "Ni", "Ni", "Ni", "Ni", "Ni", "Ni", "Ni", "Ni", "Ni", "Ni", "Ni", "Si", "Si", "Si", "Si", "Si", "Si", "Si", "Si", "Si", "Si", "Si", "Si", "Ni", "Ni", "Ni", "Ni", "Ni", "Ni", "Ni", "Ni", "Ni", "Ni", "Ni", "Ni", "Si", "Si", "Si", "Si", "Si", "Si", "Si", "Si", "Si", "Si", "Si", "Si"], "cartesian_positions_angstrom": [[-1.392, 2.18, -15.084], [0.073, 5.108, -15.035], [-3.579, 10.927, -15.05], [-2.167, 13.725, -15.014], [-2.602, 4.77, -15.01], [-3.409, 16.234, -15.004], [1.418, 8.093, -14.973], [-5.024, 7.931, -14.996], [-6.255, 10.606, -15.026], [-4.757, 13.657, -14.974], [0.27, 10.587, -14.969], [-1.146, 7.713, -14.924], [-3.013, 8.727, -14.146], [-4.562, 5.795, -14.145], [0.525, 2.99, -14.137], [3.377, 8.827, -14.039], [-1.685, 11.684, -14.045], [1.916, 6.059, -13.912], [-5.07, 11.883, -13.511], [-6.565, 8.818, -13.488], [-2.651, 3.026, -13.382], [-1.256, 5.764, -13.326], [-3.42, 14.583, -13.236], [0.108, 8.87, -13.176], [-4.584, 9.728, -13.002], [-0.753, 1.973, -12.526], [-3.207, 5.09, -12.522], [0.653, 4.647, -12.532], [-0.31, 11.02, -12.475], [2.104, 7.881, -12.408], [-3.958, 16.635, -12.479], [-1.521, 13.449, -12.469], [-1.807, 7.773, -12.421], [-6.854, 10.857, -12.453], [-5.38, 13.787, -12.414], [-4.22, 7.36, -12.092], [-2.516, 10.326, -11.726], [0.175, 6.748, -11.402], [1.636, 10.157, -11.215], [-1.276, 3.95, -11.041], [-3.631, 12.8, -10.782], [0.511, 0.952, -10.741], [-6.574, 6.906, -10.835], [-5.217, 10.072, -10.713], [0.226, 12.55, -10.539], [2.013, 3.888, -10.477], [-2.076, 8.365, -9.907], [2.046, 7.938, -9.77], [-0.254, 4.322, -8.687], [-4.418, 8.85, -8.634], [-8.621, 8.793, -8.46], [-0.039, 8.668, -8.292], [-3.361, 13.081, -8.128], [-0.866, 13.075, -8.115], [-0.036, 2.262, -6.923], [-0.025, 6.406, -6.921], [-0.002, 10.884, -6.867], [-4.378, 6.653, -6.976], [-4.3, 10.902, -6.914], [-4.286, 15.256, -6.945], [-2.168, 15.176, -5.366], [-6.504, 10.84, -5.366], [2.168, 6.504, -5.366], [2.168, 10.84, -5.366], [-2.168, 6.504, -5.366], [-2.168, 10.84, -5.366], [-6.504, 8.672, -3.833], [-6.504, 13.008, -3.833], [2.168, 8.672, -3.833], [-2.168, 4.336, -3.833], [-2.168, 8.672, -3.833], [-2.168, 13.008, -3.833], [0.0, 13.008, -2.3], [-4.336, 8.672, -2.3], [-4.336, 13.008, -2.3], [4.336, 8.672, -2.3], [0.0, 4.336, -2.3], [0.0, 8.672, -2.3], [-4.336, 6.504, -0.766], [-4.336, 10.84, -0.766], [-4.336, 15.176, -0.766], [0.0, 2.168, -0.766], [0.0, 6.504, -0.766], [0.0, 10.84, -0.766], [2.168, 10.84, 0.766], [-2.168, 6.504, 0.766], [-2.168, 10.84, 0.766], [-2.168, 15.176, 0.766], [-6.504, 10.84, 0.766], [2.168, 6.504, 0.766], [-2.168, 4.336, 2.3], [-2.168, 8.672, 2.3], [-2.168, 13.008, 2.3], [-6.504, 8.672, 2.3], [-6.504, 13.008, 2.3], [2.168, 8.672, 2.3], [4.336, 8.672, 3.833], [0.0, 4.336, 3.833], [0.0, 8.672, 3.833], [0.0, 13.008, 3.833], [-4.336, 8.672, 3.833], [-4.336, 13.008, 3.833], [0.0, 2.168, 5.366], [0.0, 6.504, 5.366], [0.0, 10.84, 5.366], [-4.336, 6.504, 5.366], [-4.336, 10.84, 5.366], [-4.336, 15.176, 5.366], [-2.174, 15.191, 6.936], [-6.499, 10.796, 6.875], [2.171, 6.513, 6.931], [2.169, 10.869, 6.89], [-2.166, 6.494, 6.94], [-2.176, 10.836, 6.861], [-6.45, 12.955, 8.404], [-2.264, 12.975, 8.441], [-2.097, 8.7, 8.447], [2.132, 8.717, 8.452], [-6.55, 8.688, 8.526], [-2.116, 4.325, 8.532], [-0.037, 11.944, 9.477], [-4.295, 9.7, 9.595], [0.108, 3.444, 9.733], [-0.083, 0.927, 9.764], [0.033, 9.488, 9.94], [-4.393, 12.216, 9.967], [-4.608, 6.739, 11.922], [2.465, 6.546, 11.917], [-2.842, 9.509, 12.098], [-1.091, 12.489, 12.054], [0.601, 3.834, 12.117], [-0.632, 0.815, 12.186], [-1.088, 6.597, 12.408], [-6.164, 9.776, 12.485], [-4.621, 12.68, 12.458], [0.428, 9.557, 12.485], [-2.581, 3.67, 12.674], [-3.332, 15.265, 12.727], [-3.088, 7.641, 13.862], [2.012, 4.91, 13.855], [-1.545, 10.719, 13.882], [0.86, 7.481, 13.886], [0.575, 2.115, 13.924], [3.454, 7.761, 13.933], [2.283, 10.333, 13.943], [-4.441, 5.054, 13.989], [-4.21, 10.517, 13.976], [-2.762, 13.217, 13.973], [-5.748, 7.573, 13.97], [-0.64, 4.549, 14.004], [-1.085, 8.57, 14.636], [-6.132, 11.551, 14.74], [-7.646, 8.669, 14.746], [0.374, 11.524, 14.761], [-4.698, 14.322, 14.754], [-2.472, 5.678, 14.797], [-4.358, 8.664, 15.454], [0.695, 5.741, 15.472], [-2.875, 11.504, 15.52], [2.116, 8.609, 15.492], [-1.535, 14.445, 15.524], [-0.788, 2.824, 15.533], [-2.433, 7.551, 16.38], [-0.986, 10.381, 16.383], [-6.048, 13.307, 16.406], [-7.493, 10.442, 16.427], [-3.887, 4.656, 16.436], [-4.616, 16.187, 16.417], [0.201, 7.812, 16.442], [-6.283, 7.868, 16.462], [-4.825, 10.725, 16.474], [1.647, 10.66, 16.488], [-3.402, 13.551, 16.505], [-1.203, 4.933, 16.518], [-1.453, 12.471, 17.38], [-4.358, 6.736, 17.362], [-0.739, 0.917, 17.381], [-2.9, 9.599, 17.384], [0.708, 3.83, 17.39], [2.137, 6.708, 17.373], [-4.735, 12.496, 18.098], [-3.258, 15.377, 18.044], [0.324, 9.588, 18.074], [-6.168, 9.618, 18.077], [-2.548, 3.807, 18.07], [-1.119, 6.734, 18.074], [-1.585, 10.705, 18.984], [-4.464, 4.926, 18.96], [3.473, 7.801, 18.972], [-3.036, 7.812, 18.97], [0.588, 2.025, 18.979], [2.027, 4.926, 18.981], [-2.788, 13.306, 19.037], [-5.684, 7.537, 19.03], [2.258, 10.406, 19.045], [-4.245, 10.408, 19.032], [-0.631, 4.655, 19.041], [0.809, 7.519, 19.036], [0.337, 11.516, 19.953], [-2.553, 5.74, 19.97], [-7.608, 8.616, 19.945], [-1.113, 8.623, 19.957], [-6.169, 11.528, 19.98], [-4.715, 14.4, 19.932], [-2.92, 11.526, 20.638], [-1.449, 14.396, 20.628], [2.132, 8.614, 20.631], [-4.367, 8.618, 20.649], [-0.741, 2.838, 20.64], [0.709, 5.743, 20.651], [-0.998, 10.409, 21.561], [-3.874, 4.622, 21.56], [-4.624, 16.195, 21.52], [-2.429, 7.535, 21.576], [-7.483, 10.397, 21.55], [-6.022, 13.352, 21.587], [-3.388, 13.623, 21.611], [-6.296, 7.78, 21.616], [1.663, 10.689, 21.614], [-4.824, 10.704, 21.614], [-1.206, 4.914, 21.619], [0.217, 7.817, 21.63], [-1.479, 12.507, 22.509], [-4.346, 6.693, 22.512], [-0.749, 0.93, 22.507], [-2.915, 9.594, 22.511], [0.743, 3.81, 22.501], [2.15, 6.743, 22.547], [-4.652, 12.545, 23.24], [-3.383, 15.442, 23.22], [0.351, 9.626, 23.233], [-6.141, 9.525, 23.196], [-2.537, 3.779, 23.199], [-1.071, 6.693, 23.228]]}}, {"contact_face": "(001)", "contact_strains_percent": [0.8, -6.5], "area_angstrom2": 112.8, "formula": "Ga53Ni84Sb49Si70", "electron_barrier_eV": 0.42, "hole_barrier_eV": 0.12, "interface_energy_J_per_m2": 1.17, "rough_electron_barriers_at_the_semiconductors_upper_and_lower_faces_from_the_field_in_its_middle_eV": [0.54, 0.3], "k_mesh": [4, 2, 1], "largest_force_eV_per_angstrom": 0.07, "relaxation_settled": true, "thickest_mixed_layer_angstrom": 0.0, "contact_atoms": 154, "contact_atoms_over_3.6_angstrom_from_the_semiconductors": 102, "structure_from_the_learned_potential": {"lattice_angstrom": [[4.336, 4.336, 0.0], [-13.008, 13.008, 0.0], [1.447, -1.184, 40.945]], "species": ["Ni", "Ni", "Ni", "Ni", "Ni", "Ni", "Ni", "Si", "Si", "Si", "Si", "Si", "Si", "Si", "Si", "Si", "Si", "Si", "Si", "Si", "Si", "Ni", "Ni", "Ni", "Ni", "Ni", "Ni", "Ni", "Ni", "Ni", "Ni", "Ni", "Ni", "Ni", "Ni", "Ga", "Ga", "Ga", "Ga", "Sb", "Ga", "Sb", "Ga", "Sb", "Sb", "Sb", "Sb", "Sb", "Ga", "Ga", "Ga", "Ga", "Ga", "Ga", "Sb", "Sb", "Sb", "Sb", "Sb", "Sb", "Ga", "Ga", "Ga", "Ga", "Ga", "Ga", "Sb", "Sb", "Sb", "Sb", "Sb", "Sb", "Ga", "Ga", "Ga", "Ga", "Ga", "Ga", "Sb", "Sb", "Sb", "Sb", "Sb", "Sb", "Ga", "Ga", "Ga", "Ga", "Ga", "Ga", "Sb", "Sb", "Sb", "Sb", "Sb", "Sb", "Ga", "Ga", "Ga", "Ga", "Ga", "Ga", "Sb", "Sb", "Sb", "Sb", "Sb", "Sb", "Ga", "Ga", "Ga", "Ga", "Ga", "Ga", "Sb", "Sb", "Sb", "Sb", "Sb", "Sb", "Ga", "Ga", "Ga", "Ga", "Ga", "Ga", "Sb", "Sb", "Sb", "Sb", "Ga", "Sb", "Sb", "Ga", "Ga", "Ga", "Ga", "Ni", "Ni", "Ni", "Ni", "Ni", "Ni", "Ni", "Ni", "Ni", "Ni", "Ni", "Ni", "Ni", "Ni", "Si", "Si", "Si", "Si", "Si", "Si", "Si", "Si", "Si", "Si", "Si", "Si", "Si", "Si", "Ni", "Ni", "Ni", "Ni", "Ni", "Ni", "Ni", "Ni", "Ni", "Ni", "Ni", "Ni", "Ni", "Ni", "Si", "Si", "Si", "Si", "Si", "Si", "Si", "Si", "Si", "Si", "Si", "Si", "Si", "Si", "Ni", "Ni", "Ni", "Ni", "Ni", "Ni", "Ni", "Ni", "Ni", "Ni", "Ni", "Ni", "Ni", "Ni", "Si", "Si", "Si", "Si", "Si", "Si", "Si", "Si", "Si", "Si", "Si", "Si", "Si", "Si", "Ni", "Ni", "Ni", "Ni", "Ni", "Ni", "Ni", "Ni", "Ni", "Ni", "Ni", "Ni", "Ni", "Ni", "Si", "Si", "Si", "Si", "Si", "Si", "Si", "Si", "Si", "Si", "Si", "Si", "Si", "Si", "Ni", "Ni", "Ni", "Ni", "Ni", "Ni", "Ni"], "cartesian_positions_angstrom": [[-9.855, 14.995, -15.316], [-6.781, 14.375, -15.248], [-3.151, 3.185, -15.238], [-0.028, 2.524, -15.274], [-1.672, 8.223, -15.119], [-7.906, 9.406, -15.118], [-4.752, 8.83, -15.032], [-9.153, 11.256, -14.531], [-1.166, 4.359, -14.517], [-7.92, 16.253, -14.566], [1.949, 3.8, -14.57], [-4.069, 5.096, -14.328], [-6.012, 10.679, -14.343], [-2.773, 10.093, -14.26], [-10.234, 13.397, -13.78], [0.763, 5.856, -13.747], [-2.004, 6.55, -13.645], [-7.256, 12.822, -13.626], [-4.033, 12.178, -13.454], [-0.415, 0.959, -13.609], [-5.029, 7.268, -13.375], [1.555, 2.14, -13.198], [-1.728, 2.737, -13.13], [-9.63, 9.661, -13.089], [-8.412, 14.652, -13.117], [-0.164, 7.756, -12.918], [-6.44, 9.037, -12.872], [-3.026, 8.396, -12.777], [-11.931, 12.704, -12.42], [-9.11, 12.153, -12.363], [2.033, 4.6, -12.375], [-0.841, 5.151, -12.319], [-5.96, 11.653, -12.239], [-3.593, 5.911, -12.213], [-2.568, 10.996, -12.111], [-4.568, 9.847, -11.643], [-7.898, 10.345, -11.485], [-9.742, 15.667, -11.475], [-6.666, 15.052, -11.423], [0.088, 2.962, -11.34], [1.19, 6.832, -11.163], [-1.133, 9.161, -10.983], [-3.224, 7.532, -10.429], [-6.742, 8.279, -10.123], [-10.668, 13.31, -10.142], [-2.01, 5.066, -10.01], [-6.519, 12.837, -10.0], [2.346, 4.751, -9.774], [-4.24, 4.385, -8.541], [-4.469, 8.577, -8.579], [0.093, 4.382, -8.387], [-8.649, 12.926, -8.435], [-4.45, 12.925, -8.405], [-12.734, 13.081, -8.405], [-8.677, 10.777, -6.898], [-8.646, 15.171, -6.943], [-4.38, 6.503, -6.908], [-4.35, 10.724, -6.949], [0.022, 2.214, -6.872], [0.011, 6.585, -6.914], [-2.168, 10.84, -5.366], [-6.504, 10.84, -5.366], [-2.168, 2.168, -5.366], [-2.168, 6.504, -5.366], [-10.84, 10.84, -5.366], [2.168, 2.168, -5.366], [-6.504, 8.672, -3.833], [-6.504, 13.008, -3.833], [-2.168, 4.336, -3.833], [-2.168, 8.672, -3.833], [-10.84, 13.008, -3.833], [2.168, 4.336, -3.833], [-4.336, 4.336, -2.3], [-4.336, 8.672, -2.3], [0.0, 0.0, -2.3], [0.0, 4.336, -2.3], [-8.672, 8.672, -2.3], [-8.672, 13.008, -2.3], [-4.336, 6.504, -0.766], [-4.336, 10.84, -0.766], [0.0, 2.168, -0.766], [0.0, 6.504, -0.766], [-8.672, 10.84, -0.766], [-8.672, 15.176, -0.766], [-2.168, 2.168, 0.766], [-2.168, 6.504, 0.766], [-10.84, 10.84, 0.766], [2.168, 2.168, 0.766], [-6.504, 6.504, 0.766], [-6.504, 10.84, 0.766], [-2.168, 4.336, 2.3], [-2.168, 8.672, 2.3], [-10.84, 13.008, 2.3], [2.168, 4.336, 2.3], [-6.504, 8.672, 2.3], [-6.504, 13.008, 2.3], [0.0, 0.0, 3.833], [0.0, 4.336, 3.833], [-8.672, 8.672, 3.833], [-8.672, 13.008, 3.833], [-4.336, 4.336, 3.833], [-4.336, 8.672, 3.833], [0.0, 2.168, 5.366], [0.0, 6.504, 5.366], [-8.672, 10.84, 5.366], [-8.672, 15.176, 5.366], [-4.336, 6.504, 5.366], [-4.336, 10.84, 5.366], [-10.847, 10.851, 6.933], [2.212, 2.232, 6.856], [-6.532, 6.353, 6.931], [-6.502, 10.751, 6.871], [-2.228, 2.303, 6.907], [-2.134, 6.52, 6.968], [2.271, 4.434, 8.337], [-6.431, 12.913, 8.382], [-6.519, 8.548, 8.388], [-10.914, 13.124, 8.436], [-2.32, 4.409, 8.579], [-2.128, 8.608, 8.665], [0.036, 3.709, 9.522], [-0.021, 1.211, 9.703], [-8.663, 12.974, 9.77], [-4.444, 7.946, 9.936], [-4.274, 12.615, 9.98], [-4.392, 4.987, 10.538], [-9.105, 10.73, 11.203], [-4.474, 10.239, 11.422], [-7.689, 14.779, 11.544], [0.604, 4.892, 11.867], [-2.957, 3.164, 12.219], [-2.106, 6.627, 12.18], [-0.352, 0.772, 12.32], [-5.206, 7.032, 12.305], [-6.845, 12.548, 12.738], [-8.026, 8.238, 12.715], [-10.18, 13.077, 13.162], [-4.022, 5.086, 13.289], [-2.821, 10.265, 13.415], [-1.299, 4.541, 13.47], [-5.663, 10.774, 13.589], [2.152, 3.847, 13.528], [-7.936, 16.257, 13.583], [-8.758, 11.284, 13.602], [-3.446, 7.639, 14.078], [-0.404, 6.95, 14.119], [-1.596, 2.046, 14.142], [-6.153, 8.276, 14.171], [1.274, 1.423, 14.198], [-8.201, 13.83, 14.237], [-5.161, 13.291, 14.389], [-1.525, 8.827, 14.633], [0.227, 3.324, 14.707], [-9.689, 15.508, 14.818], [-10.704, 10.772, 14.829], [-7.432, 10.032, 14.87], [-4.375, 9.518, 14.89], [-2.902, 3.806, 14.843], [-3.884, 5.995, 15.5], [-2.418, 11.016, 15.595], [2.292, 4.727, 15.612], [-8.671, 12.195, 15.714], [-0.877, 5.362, 15.632], [-11.992, 12.783, 15.721], [-5.55, 11.616, 15.762], [-1.977, 7.262, 16.324], [-10.005, 13.99, 16.41], [-0.154, 1.663, 16.373], [1.103, 6.554, 16.362], [-6.774, 13.467, 16.437], [-4.807, 7.884, 16.408], [-7.894, 8.501, 16.456], [-9.46, 16.48, 17.051], [-10.539, 11.574, 17.05], [0.494, 4.114, 16.996], [-1.203, 9.735, 17.021], [-2.676, 4.751, 17.014], [-4.152, 10.385, 17.085], [-7.344, 10.964, 17.102], [-8.187, 14.671, 17.722], [-9.313, 9.738, 17.741], [1.635, 2.239, 17.72], [-0.202, 7.824, 17.736], [-1.463, 2.905, 17.713], [-3.099, 8.522, 17.813], [-6.119, 9.151, 17.777], [-0.358, 0.766, 18.551], [-10.192, 13.155, 18.612], [0.888, 5.706, 18.548], [-5.102, 7.011, 18.574], [-2.163, 6.348, 18.537], [-3.821, 11.996, 18.634], [-6.993, 12.588, 18.61], [-7.835, 16.267, 19.272], [-8.946, 11.33, 19.291], [2.043, 3.856, 19.258], [-4.074, 5.117, 19.291], [-1.059, 4.49, 19.265], [-2.68, 10.13, 19.338], [-5.779, 10.742, 19.326], [-8.39, 13.796, 19.937], [-5.21, 13.202, 19.964], [-11.581, 14.39, 19.925], [-0.397, 6.976, 19.942], [-1.684, 2.012, 19.924], [-3.352, 7.635, 19.996], [-6.364, 8.258, 19.996], [-9.621, 15.624, 20.607], [-6.44, 15.04, 20.599], [0.268, 3.234, 20.62], [-1.436, 8.864, 20.741], [-2.788, 3.877, 20.678], [-4.464, 9.504, 20.718], [-7.596, 10.084, 20.649], [-11.954, 12.784, 21.472], [-8.763, 12.185, 21.481], [2.254, 4.733, 21.45], [-3.785, 6.022, 21.507], [-0.802, 5.369, 21.462], [-2.471, 11.001, 21.548], [-5.594, 11.603, 21.524], [-0.148, 1.627, 22.145], [-10.001, 14.02, 22.135], [1.109, 6.607, 22.178], [-4.855, 7.887, 22.274], [-1.856, 7.261, 22.259], [-7.981, 8.488, 22.221], [-6.828, 13.429, 22.145], [-9.426, 16.496, 22.803], [-10.572, 11.553, 22.799], [0.49, 4.105, 22.824], [-1.18, 9.756, 22.941], [-2.51, 4.786, 22.898], [-4.27, 10.357, 22.913], [-7.408, 10.937, 22.837], [-8.201, 14.666, 23.468], [-9.386, 9.7, 23.51], [1.646, 2.222, 23.491], [-0.072, 7.907, 23.653], [-1.437, 2.877, 23.544], [-3.111, 8.53, 23.691], [-6.225, 9.098, 23.62], [-0.368, 0.751, 24.348], [-10.209, 13.156, 24.336], [0.902, 5.716, 24.351], [-5.092, 7.003, 24.513], [-2.049, 6.41, 24.47], [-3.896, 11.951, 24.463], [-7.054, 12.553, 24.337], [-7.837, 16.264, 25.023], [-9.007, 11.323, 25.008], [2.036, 3.833, 25.013], [-3.919, 5.168, 25.229], [-0.991, 4.498, 25.079], [-2.714, 10.107, 25.259], [-5.862, 10.714, 25.128]]}, "structure_relaxed_in_r2scan": {"lattice_angstrom": [[4.336, 4.336, 0.0], [-13.008, 13.008, 0.0], [1.444, -1.169, 40.915]], "species": ["Ni", "Ni", "Ni", "Ni", "Ni", "Ni", "Ni", "Si", "Si", "Si", "Si", "Si", "Si", "Si", "Si", "Si", "Si", "Si", "Si", "Si", "Si", "Ni", "Ni", "Ni", "Ni", "Ni", "Ni", "Ni", "Ni", "Ni", "Ni", "Ni", "Ni", "Ni", "Ni", "Ga", "Ga", "Ga", "Ga", "Sb", "Ga", "Sb", "Ga", "Sb", "Sb", "Sb", "Sb", "Sb", "Ga", "Ga", "Ga", "Ga", "Ga", "Ga", "Sb", "Sb", "Sb", "Sb", "Sb", "Sb", "Ga", "Ga", "Ga", "Ga", "Ga", "Ga", "Sb", "Sb", "Sb", "Sb", "Sb", "Sb", "Ga", "Ga", "Ga", "Ga", "Ga", "Ga", "Sb", "Sb", "Sb", "Sb", "Sb", "Sb", "Ga", "Ga", "Ga", "Ga", "Ga", "Ga", "Sb", "Sb", "Sb", "Sb", "Sb", "Sb", "Ga", "Ga", "Ga", "Ga", "Ga", "Ga", "Sb", "Sb", "Sb", "Sb", "Sb", "Sb", "Ga", "Ga", "Ga", "Ga", "Ga", "Ga", "Sb", "Sb", "Sb", "Sb", "Sb", "Sb", "Ga", "Ga", "Ga", "Ga", "Ga", "Ga", "Sb", "Sb", "Sb", "Sb", "Ga", "Sb", "Sb", "Ga", "Ga", "Ga", "Ga", "Ni", "Ni", "Ni", "Ni", "Ni", "Ni", "Ni", "Ni", "Ni", "Ni", "Ni", "Ni", "Ni", "Ni", "Si", "Si", "Si", "Si", "Si", "Si", "Si", "Si", "Si", "Si", "Si", "Si", "Si", "Si", "Ni", "Ni", "Ni", "Ni", "Ni", "Ni", "Ni", "Ni", "Ni", "Ni", "Ni", "Ni", "Ni", "Ni", "Si", "Si", "Si", "Si", "Si", "Si", "Si", "Si", "Si", "Si", "Si", "Si", "Si", "Si", "Ni", "Ni", "Ni", "Ni", "Ni", "Ni", "Ni", "Ni", "Ni", "Ni", "Ni", "Ni", "Ni", "Ni", "Si", "Si", "Si", "Si", "Si", "Si", "Si", "Si", "Si", "Si", "Si", "Si", "Si", "Si", "Ni", "Ni", "Ni", "Ni", "Ni", "Ni", "Ni", "Ni", "Ni", "Ni", "Ni", "Ni", "Ni", "Ni", "Si", "Si", "Si", "Si", "Si", "Si", "Si", "Si", "Si", "Si", "Si", "Si", "Si", "Si", "Ni", "Ni", "Ni", "Ni", "Ni", "Ni", "Ni"], "cartesian_positions_angstrom": [[-9.843, 14.98, -15.321], [-6.75, 14.35, -15.236], [-3.135, 3.172, -15.226], [-0.039, 2.51, -15.269], [-1.696, 8.207, -15.113], [-7.889, 9.406, -15.111], [-4.728, 8.821, -15.035], [-9.139, 11.255, -14.519], [-1.168, 4.348, -14.486], [-7.905, 16.23, -14.567], [1.954, 3.775, -14.57], [-4.07, 5.096, -14.34], [-5.996, 10.665, -14.329], [-2.773, 10.088, -14.248], [-10.25, 13.387, -13.789], [0.769, 5.851, -13.725], [-2.008, 6.554, -13.616], [-7.201, 12.811, -13.58], [-4.007, 12.182, -13.446], [-0.418, 0.962, -13.586], [-5.046, 7.292, -13.359], [1.571, 2.12, -13.195], [-1.747, 2.729, -13.098], [-9.577, 9.669, -13.078], [-8.406, 14.614, -13.152], [-0.164, 7.777, -12.926], [-6.431, 9.056, -12.837], [-3.042, 8.399, -12.78], [-11.933, 12.683, -12.414], [-9.12, 12.162, -12.38], [2.039, 4.561, -12.371], [-0.826, 5.142, -12.32], [-5.894, 11.635, -12.223], [-3.63, 5.921, -12.242], [-2.57, 10.991, -12.113], [-4.552, 9.815, -11.5], [-7.865, 10.403, -11.461], [-9.694, 15.676, -11.491], [-6.665, 15.022, -11.446], [0.088, 2.966, -11.335], [1.088, 6.765, -11.161], [-1.103, 9.166, -10.958], [-3.194, 7.518, -10.451], [-6.86, 8.257, -10.116], [-10.67, 13.398, -10.169], [-1.954, 5.127, -9.968], [-6.536, 12.832, -9.985], [2.326, 4.822, -9.758], [-4.175, 4.398, -8.535], [-4.526, 8.594, -8.65], [0.102, 4.386, -8.35], [-8.678, 12.917, -8.445], [-4.498, 12.914, -8.353], [-12.738, 13.09, -8.411], [-8.684, 10.778, -6.891], [-8.645, 15.162, -6.95], [-4.378, 6.524, -6.928], [-4.357, 10.701, -6.949], [0.021, 2.212, -6.855], [0.01, 6.6, -6.899], [-2.168, 10.84, -5.366], [-6.504, 10.84, -5.366], [-2.168, 2.168, -5.366], [-2.168, 6.504, -5.366], [-10.84, 10.84, -5.366], [2.168, 2.168, -5.366], [-6.504, 8.672, -3.833], [-6.504, 13.008, -3.833], [-2.168, 4.336, -3.833], [-2.168, 8.672, -3.833], [-10.84, 13.008, -3.833], [2.168, 4.336, -3.833], [-4.336, 4.336, -2.3], [-4.336, 8.672, -2.3], [0.0, 0.0, -2.3], [0.0, 4.336, -2.3], [-8.672, 8.672, -2.3], [-8.672, 13.008, -2.3], [-4.336, 6.504, -0.766], [-4.336, 10.84, -0.766], [0.0, 2.168, -0.766], [0.0, 6.504, -0.766], [-8.672, 10.84, -0.766], [-8.672, 15.176, -0.766], [-2.168, 2.168, 0.766], [-2.168, 6.504, 0.766], [-10.84, 10.84, 0.766], [2.168, 2.168, 0.766], [-6.504, 6.504, 0.766], [-6.504, 10.84, 0.766], [-2.168, 4.336, 2.3], [-2.168, 8.672, 2.3], [-10.84, 13.008, 2.3], [2.168, 4.336, 2.3], [-6.504, 8.672, 2.3], [-6.504, 13.008, 2.3], [0.0, 0.0, 3.833], [0.0, 4.336, 3.833], [-8.672, 8.672, 3.833], [-8.672, 13.008, 3.833], [-4.336, 4.336, 3.833], [-4.336, 8.672, 3.833], [0.0, 2.168, 5.366], [0.0, 6.504, 5.366], [-8.672, 10.84, 5.366], [-8.672, 15.176, 5.366], [-4.336, 6.504, 5.366], [-4.336, 10.84, 5.366], [-10.842, 10.864, 6.929], [2.21, 2.22, 6.854], [-6.53, 6.361, 6.934], [-6.501, 10.748, 6.869], [-2.226, 2.289, 6.899], [-2.134, 6.537, 6.974], [2.249, 4.427, 8.335], [-6.418, 12.93, 8.354], [-6.502, 8.555, 8.393], [-10.913, 13.121, 8.451], [-2.354, 4.408, 8.559], [-2.129, 8.619, 8.688], [0.001, 3.69, 9.498], [-0.047, 1.2, 9.695], [-8.635, 12.967, 9.763], [-4.438, 7.948, 9.977], [-4.27, 12.648, 9.975], [-4.382, 4.904, 10.57], [-9.083, 10.746, 11.186], [-4.519, 10.274, 11.388], [-7.664, 14.776, 11.535], [0.617, 4.85, 11.821], [-2.886, 3.096, 12.231], [-2.069, 6.653, 12.251], [-0.372, 0.761, 12.341], [-5.196, 6.998, 12.301], [-6.865, 12.502, 12.704], [-8.034, 8.198, 12.754], [-10.182, 13.133, 13.14], [-4.002, 5.044, 13.305], [-2.829, 10.258, 13.407], [-1.258, 4.55, 13.477], [-5.652, 10.782, 13.618], [2.143, 3.832, 13.542], [-7.922, 16.256, 13.603], [-8.809, 11.304, 13.623], [-3.526, 7.615, 14.085], [-0.307, 6.931, 14.13], [-1.583, 2.038, 14.175], [-6.15, 8.294, 14.155], [1.253, 1.406, 14.217], [-8.175, 13.814, 14.239], [-5.217, 13.28, 14.366], [-1.549, 8.768, 14.55], [0.238, 3.316, 14.711], [-9.694, 15.464, 14.79], [-10.711, 10.774, 14.849], [-7.462, 10.031, 14.835], [-4.377, 9.515, 14.882], [-2.846, 3.816, 14.849], [-3.914, 5.971, 15.505], [-2.44, 11.033, 15.557], [2.291, 4.712, 15.613], [-8.676, 12.203, 15.723], [-0.857, 5.375, 15.631], [-12.005, 12.78, 15.732], [-5.548, 11.625, 15.765], [-1.974, 7.274, 16.313], [-10.02, 13.992, 16.433], [-0.167, 1.661, 16.389], [1.125, 6.56, 16.367], [-6.78, 13.467, 16.457], [-4.837, 7.879, 16.402], [-7.905, 8.522, 16.461], [-9.466, 16.485, 17.076], [-10.548, 11.578, 17.076], [0.49, 4.122, 17.019], [-1.255, 9.752, 17.017], [-2.648, 4.769, 17.021], [-4.137, 10.398, 17.088], [-7.348, 10.985, 17.119], [-8.208, 14.662, 17.72], [-9.316, 9.743, 17.739], [1.618, 2.234, 17.718], [-0.203, 7.846, 17.705], [-1.468, 2.9, 17.721], [-3.124, 8.515, 17.797], [-6.127, 9.164, 17.762], [-0.356, 0.763, 18.568], [-10.189, 13.166, 18.627], [0.902, 5.719, 18.547], [-5.107, 7.011, 18.566], [-2.146, 6.357, 18.532], [-3.796, 12.013, 18.636], [-6.983, 12.592, 18.635], [-7.828, 16.261, 19.264], [-8.949, 11.335, 19.282], [2.029, 3.852, 19.254], [-4.064, 5.118, 19.265], [-1.048, 4.491, 19.251], [-2.687, 10.127, 19.323], [-5.74, 10.741, 19.313], [-8.393, 13.794, 19.956], [-5.193, 13.203, 19.977], [-11.585, 14.383, 19.944], [-0.394, 6.982, 19.936], [-1.685, 2.003, 19.942], [-3.344, 7.626, 19.995], [-6.343, 8.258, 20.003], [-9.618, 15.635, 20.592], [-6.431, 15.045, 20.583], [0.264, 3.236, 20.612], [-1.431, 8.874, 20.719], [-2.781, 3.881, 20.657], [-4.444, 9.505, 20.711], [-7.568, 10.101, 20.625], [-11.97, 12.774, 21.479], [-8.772, 12.18, 21.483], [2.225, 4.726, 21.455], [-3.796, 6.024, 21.502], [-0.819, 5.372, 21.452], [-2.474, 11.002, 21.54], [-5.591, 11.603, 21.525], [-0.169, 1.624, 22.12], [-10.01, 14.026, 22.107], [1.087, 6.618, 22.156], [-4.855, 7.896, 22.255], [-1.857, 7.268, 22.231], [-7.968, 8.502, 22.19], [-6.827, 13.434, 22.112], [-9.447, 16.495, 22.806], [-10.575, 11.556, 22.798], [0.464, 4.111, 22.826], [-1.184, 9.77, 22.932], [-2.519, 4.787, 22.894], [-4.261, 10.366, 22.908], [-7.406, 10.945, 22.836], [-8.206, 14.663, 23.439], [-9.387, 9.69, 23.48], [1.624, 2.221, 23.466], [-0.093, 7.91, 23.632], [-1.456, 2.871, 23.526], [-3.11, 8.535, 23.668], [-6.224, 9.104, 23.6], [-0.368, 0.743, 24.34], [-10.203, 13.164, 24.328], [0.908, 5.726, 24.345], [-5.075, 7.019, 24.503], [-2.053, 6.402, 24.454], [-3.876, 11.954, 24.456], [-7.029, 12.563, 24.327], [-7.831, 16.257, 25.001], [-8.996, 11.314, 24.965], [2.023, 3.825, 24.998], [-3.94, 5.161, 25.193], [-0.971, 4.49, 25.046], [-2.701, 10.109, 25.239], [-5.853, 10.714, 25.108]]}}, {"contact_face": "(101)", "contact_strains_percent": [5.0, -5.6], "area_angstrom2": 75.2, "formula": "Ga31Ni51Sb31Si42", "electron_barrier_eV": 0.38, "hole_barrier_eV": 0.16, "interface_energy_J_per_m2": 1.21, "rough_electron_barriers_at_the_semiconductors_upper_and_lower_faces_from_the_field_in_its_middle_eV": [0.29, 0.46], "k_mesh": [4, 4, 1], "largest_force_eV_per_angstrom": 0.054, "relaxation_settled": true, "thickest_mixed_layer_angstrom": 0.5, "contact_atoms": 93, "contact_atoms_over_3.6_angstrom_from_the_semiconductors": 58, "structure_from_the_learned_potential": {"lattice_angstrom": [[-8.672, 0.0, 0.0], [-4.336, -8.672, 0.0], [1.117, 4.108, 37.909]], "species": ["Si", "Si", "Si", "Si", "Si", "Si", "Si", "Si", "Si", "Ni", "Ni", "Ni", "Ni", "Ni", "Ni", "Ni", "Ni", "Ni", "Ni", "Ni", "Si", "Ni", "Si", "Si", "Ga", "Sb", "Sb", "Ni", "Sb", "Ga", "Ga", "Ga", "Sb", "Sb", "Sb", "Sb", "Ga", "Ga", "Ga", "Ga", "Sb", "Sb", "Sb", "Sb", "Ga", "Ga", "Ga", "Ga", "Sb", "Sb", "Sb", "Sb", "Ga", "Ga", "Ga", "Ga", "Sb", "Sb", "Sb", "Sb", "Ga", "Ga", "Ga", "Ga", "Sb", "Sb", "Sb", "Sb", "Ga", "Ga", "Ga", "Ga", "Sb", "Sb", "Sb", "Sb", "Ga", "Ga", "Ga", "Ga", "Sb", "Sb", "Sb", "Sb", "Ga", "Ni", "Ni", "Ga", "Ga", "Ni", "Si", "Si", "Ni", "Ni", "Ni", "Ni", "Si", "Ni", "Ni", "Ni", "Ni", "Ni", "Ni", "Ni", "Si", "Si", "Si", "Si", "Si", "Si", "Si", "Si", "Si", "Si", "Si", "Si", "Ni", "Ni", "Ni", "Ni", "Ni", "Ni", "Ni", "Ni", "Ni", "Ni", "Ni", "Ni", "Si", "Si", "Si", "Si", "Si", "Si", "Si", "Si", "Si", "Si", "Si", "Si", "Ni", "Ni", "Ni", "Ni", "Ni", "Ni", "Ni", "Ni", "Ni", "Ni", "Ni", "Ni", "Si", "Si", "Si"], "cartesian_positions_angstrom": [[-12.422, -8.411, -17.006], [-5.156, -5.567, -16.95], [-6.61, -2.664, -16.899], [-5.548, -0.493, -16.152], [-4.035, -3.474, -16.121], [-11.332, -6.344, -16.108], [-6.934, -7.936, -15.591], [-1.123, -2.184, -15.486], [-8.251, -5.065, -15.461], [-7.7, -1.29, -15.39], [-3.364, -1.396, -15.39], [-9.13, -7.112, -15.356], [-10.507, -4.349, -15.329], [-4.754, -7.188, -15.36], [-6.13, -4.298, -15.303], [-1.414, -0.412, -14.001], [-8.48, -3.371, -13.966], [-6.882, -6.371, -13.965], [-5.806, -0.28, -13.941], [-4.155, -3.468, -13.917], [-6.328, -2.452, -13.903], [-11.292, -6.412, -13.835], [-12.327, -8.404, -13.62], [-4.756, -5.602, -13.648], [-10.681, -4.089, -12.896], [-3.635, -1.285, -12.797], [-9.016, -6.949, -12.708], [-6.29, -4.249, -12.564], [-9.254, -1.708, -11.978], [-5.953, -6.599, -11.588], [-11.9, -6.64, -11.433], [-6.595, -2.136, -11.387], [-2.303, -4.405, -10.133], [-2.029, 0.01, -9.949], [-6.562, -4.466, -9.982], [-10.816, -8.626, -9.907], [-8.818, -4.391, -8.54], [-4.372, -4.282, -8.485], [-8.599, -8.642, -8.449], [-8.612, 0.004, -8.327], [-4.325, -6.452, -6.891], [-8.669, -6.49, -6.903], [-8.686, -2.227, -6.917], [-4.335, -2.145, -6.914], [-6.504, -2.168, -5.366], [-2.168, -2.168, -5.366], [-6.504, -6.504, -5.366], [-10.84, -6.504, -5.366], [-6.504, 0.0, -3.833], [-2.168, 0.0, -3.833], [-6.504, -4.336, -3.833], [-10.84, -4.336, -3.833], [-4.336, -4.336, -2.3], [-8.672, -4.336, -2.3], [0.0, 0.0, -2.3], [-4.336, 0.0, -2.3], [-4.336, -2.168, -0.766], [-8.672, -2.168, -0.766], [-4.336, -6.504, -0.766], [-8.672, -6.504, -0.766], [-10.84, -6.504, 0.766], [-6.504, -6.504, 0.766], [-6.504, -2.168, 0.766], [-2.168, -2.168, 0.766], [-10.84, -4.336, 2.3], [-6.504, -4.336, 2.3], [-6.504, 0.0, 2.3], [-2.168, 0.0, 2.3], [-4.336, 0.0, 3.833], [0.0, 0.0, 3.833], [-4.336, -4.336, 3.833], [-8.672, -4.336, 3.833], [-8.672, -6.504, 5.366], [-4.336, -6.504, 5.366], [-4.336, -2.168, 5.366], [-8.672, -2.168, 5.366], [-2.188, -2.258, 6.895], [-6.5, -2.242, 6.928], [-10.825, -6.474, 6.884], [-6.512, -6.526, 6.921], [-2.508, -0.09, 8.392], [-10.73, -8.656, 8.391], [-10.47, -4.355, 8.489], [-6.529, -4.382, 8.535], [-4.537, -8.654, 9.752], [-8.806, -8.371, 10.008], [-8.451, -4.201, 10.085], [-4.022, -5.036, 10.181], [-5.115, -2.029, 10.465], [-11.112, -7.603, 10.664], [-9.525, -2.27, 10.957], [-9.208, -6.202, 10.939], [-6.128, -4.127, 11.058], [-10.67, -4.179, 11.061], [-2.934, -1.426, 11.038], [-7.458, -1.452, 11.144], [-6.947, -7.845, 11.162], [-4.91, -6.908, 11.318], [-7.198, -6.022, 12.477], [-4.034, -3.272, 12.506], [-5.471, -0.437, 12.507], [-8.366, -3.468, 12.543], [-1.124, -0.444, 12.513], [-11.412, -6.078, 12.567], [-12.043, -8.277, 12.628], [-6.286, -2.602, 12.771], [-5.015, -5.26, 12.806], [-3.232, -1.236, 13.247], [-9.223, -6.982, 13.281], [-10.554, -4.104, 13.294], [-6.56, -7.703, 14.021], [-9.383, -2.066, 14.087], [-8.093, -4.916, 14.226], [-4.971, -3.605, 14.725], [-6.427, -0.747, 14.628], [-3.623, -6.504, 14.674], [-7.224, -2.868, 14.898], [-4.322, -8.651, 14.794], [-5.861, -5.695, 14.913], [-2.86, -2.799, 14.915], [-8.636, -8.612, 14.844], [-10.178, -5.708, 14.95], [-5.211, -1.921, 16.338], [-10.973, -7.762, 16.312], [-3.74, -4.862, 16.355], [-9.503, -1.928, 16.362], [-6.628, -7.688, 16.337], [-8.047, -4.833, 16.446], [-3.075, -1.126, 16.538], [-8.86, -6.953, 16.545], [-10.29, -4.042, 16.567], [-4.404, -8.553, 17.066], [-5.83, -5.687, 17.181], [-7.31, -2.76, 17.158], [-4.789, -3.543, 17.942], [-6.244, -0.653, 17.969], [-3.3, -6.476, 17.964], [-1.798, -2.276, 18.488], [-7.529, -8.066, 18.513], [-9.001, -5.193, 18.557], [-4.027, -1.492, 18.683], [-9.762, -7.319, 18.72], [-2.575, -4.403, 18.67], [-8.358, -1.438, 18.736], [-5.388, -7.318, 18.749], [-6.884, -4.369, 18.761], [-1.932, -0.647, 20.162], [-7.734, -6.423, 20.194], [-9.208, -3.471, 20.137], [-6.255, -0.583, 20.242], [-3.374, -6.394, 20.233], [-4.854, -3.476, 20.199], [-12.823, -8.51, 20.455], [-5.612, -5.617, 20.394], [-7.093, -2.676, 20.395]]}, "structure_relaxed_in_r2scan": {"lattice_angstrom": [[-8.672, 0.0, 0.0], [-4.336, -8.672, 0.0], [1.15, 4.113, 37.915]], "species": ["Si", "Si", "Si", "Si", "Si", "Si", "Si", "Si", "Si", "Ni", "Ni", "Ni", "Ni", "Ni", "Ni", "Ni", "Ni", "Ni", "Ni", "Ni", "Si", "Ni", "Si", "Si", "Ga", "Sb", "Sb", "Ni", "Sb", "Ga", "Ga", "Ga", "Sb", "Sb", "Sb", "Sb", "Ga", "Ga", "Ga", "Ga", "Sb", "Sb", "Sb", "Sb", "Ga", "Ga", "Ga", "Ga", "Sb", "Sb", "Sb", "Sb", "Ga", "Ga", "Ga", "Ga", "Sb", "Sb", "Sb", "Sb", "Ga", "Ga", "Ga", "Ga", "Sb", "Sb", "Sb", "Sb", "Ga", "Ga", "Ga", "Ga", "Sb", "Sb", "Sb", "Sb", "Ga", "Ga", "Ga", "Ga", "Sb", "Sb", "Sb", "Sb", "Ga", "Ni", "Ni", "Ga", "Ga", "Ni", "Si", "Si", "Ni", "Ni", "Ni", "Ni", "Si", "Ni", "Ni", "Ni", "Ni", "Ni", "Ni", "Ni", "Si", "Si", "Si", "Si", "Si", "Si", "Si", "Si", "Si", "Si", "Si", "Si", "Ni", "Ni", "Ni", "Ni", "Ni", "Ni", "Ni", "Ni", "Ni", "Ni", "Ni", "Ni", "Si", "Si", "Si", "Si", "Si", "Si", "Si", "Si", "Si", "Si", "Si", "Si", "Ni", "Ni", "Ni", "Ni", "Ni", "Ni", "Ni", "Ni", "Ni", "Ni", "Ni", "Ni", "Si", "Si", "Si"], "cartesian_positions_angstrom": [[-12.434, -8.417, -16.988], [-5.169, -5.556, -16.952], [-6.599, -2.688, -16.906], [-5.539, -0.493, -16.176], [-4.047, -3.466, -16.098], [-11.331, -6.336, -16.117], [-6.922, -7.923, -15.582], [-1.115, -2.175, -15.497], [-8.243, -5.083, -15.493], [-7.67, -1.327, -15.424], [-3.353, -1.386, -15.429], [-9.126, -7.118, -15.386], [-10.5, -4.332, -15.366], [-4.746, -7.144, -15.368], [-6.132, -4.282, -15.305], [-1.373, -0.406, -14.028], [-8.477, -3.404, -14.011], [-6.864, -6.364, -13.954], [-5.777, -0.306, -13.971], [-4.182, -3.404, -13.891], [-6.374, -2.451, -13.832], [-11.292, -6.391, -13.848], [-12.282, -8.401, -13.673], [-4.751, -5.551, -13.664], [-10.682, -4.087, -12.894], [-3.563, -1.222, -12.825], [-9.022, -6.93, -12.74], [-6.284, -4.259, -12.531], [-9.155, -1.759, -12.054], [-5.948, -6.585, -11.584], [-11.924, -6.656, -11.438], [-6.58, -2.174, -11.291], [-2.328, -4.441, -10.122], [-2.056, -0.026, -9.994], [-6.581, -4.5, -9.932], [-10.782, -8.619, -9.918], [-8.846, -4.402, -8.535], [-4.381, -4.282, -8.462], [-8.583, -8.618, -8.428], [-8.624, -0.016, -8.364], [-4.325, -6.47, -6.897], [-8.672, -6.478, -6.882], [-8.689, -2.233, -6.922], [-4.337, -2.137, -6.906], [-6.504, -2.168, -5.366], [-2.168, -2.168, -5.366], [-6.504, -6.504, -5.366], [-10.84, -6.504, -5.366], [-6.504, 0.0, -3.833], [-2.168, 0.0, -3.833], [-6.504, -4.336, -3.833], [-10.84, -4.336, -3.833], [-4.336, -4.336, -2.3], [-8.672, -4.336, -2.3], [0.0, 0.0, -2.3], [-4.336, 0.0, -2.3], [-4.336, -2.168, -0.766], [-8.672, -2.168, -0.766], [-4.336, -6.504, -0.766], [-8.672, -6.504, -0.766], [-10.84, -6.504, 0.766], [-6.504, -6.504, 0.766], [-6.504, -2.168, 0.766], [-2.168, -2.168, 0.766], [-10.84, -4.336, 2.3], [-6.504, -4.336, 2.3], [-6.504, 0.0, 2.3], [-2.168, 0.0, 2.3], [-4.336, 0.0, 3.833], [0.0, 0.0, 3.833], [-4.336, -4.336, 3.833], [-8.672, -4.336, 3.833], [-8.672, -6.504, 5.366], [-4.336, -6.504, 5.366], [-4.336, -2.168, 5.366], [-8.672, -2.168, 5.366], [-2.183, -2.249, 6.897], [-6.506, -2.249, 6.927], [-10.827, -6.464, 6.896], [-6.514, -6.497, 6.928], [-2.476, -0.071, 8.401], [-10.72, -8.654, 8.381], [-10.445, -4.34, 8.486], [-6.539, -4.366, 8.534], [-4.503, -8.664, 9.734], [-8.781, -8.39, 10.006], [-8.459, -4.195, 10.085], [-4.002, -5.069, 10.204], [-5.108, -2.028, 10.475], [-11.064, -7.626, 10.686], [-9.532, -2.254, 10.97], [-9.168, -6.205, 10.918], [-6.115, -4.12, 11.045], [-10.673, -4.178, 11.052], [-2.944, -1.43, 11.064], [-7.455, -1.439, 11.16], [-6.951, -7.853, 11.174], [-4.905, -6.943, 11.309], [-7.239, -6.028, 12.471], [-4.046, -3.317, 12.518], [-5.481, -0.446, 12.525], [-8.367, -3.462, 12.541], [-1.152, -0.436, 12.545], [-11.446, -6.08, 12.586], [-12.063, -8.283, 12.626], [-6.287, -2.614, 12.768], [-5.048, -5.288, 12.794], [-3.255, -1.264, 13.254], [-9.26, -6.988, 13.257], [-10.557, -4.112, 13.284], [-6.604, -7.698, 14.002], [-9.38, -2.066, 14.075], [-8.107, -4.905, 14.213], [-4.969, -3.62, 14.721], [-6.461, -0.751, 14.626], [-3.654, -6.502, 14.68], [-7.208, -2.881, 14.909], [-4.341, -8.641, 14.798], [-5.895, -5.69, 14.917], [-2.861, -2.812, 14.926], [-8.67, -8.603, 14.838], [-10.193, -5.717, 14.939], [-5.214, -1.919, 16.334], [-10.982, -7.76, 16.3], [-3.73, -4.861, 16.358], [-9.506, -1.931, 16.359], [-6.649, -7.691, 16.317], [-8.04, -4.846, 16.442], [-3.076, -1.127, 16.522], [-8.87, -6.959, 16.537], [-10.278, -4.046, 16.56], [-4.416, -8.549, 17.067], [-5.826, -5.696, 17.176], [-7.303, -2.771, 17.161], [-4.777, -3.536, 17.93], [-6.239, -0.634, 17.946], [-3.292, -6.469, 17.951], [-1.795, -2.268, 18.502], [-7.52, -8.068, 18.508], [-8.996, -5.191, 18.561], [-4.022, -1.487, 18.685], [-9.749, -7.307, 18.727], [-2.562, -4.395, 18.682], [-8.35, -1.439, 18.722], [-5.382, -7.304, 18.748], [-6.872, -4.374, 18.76], [-1.913, -0.623, 20.169], [-7.693, -6.432, 20.183], [-9.184, -3.47, 20.125], [-6.226, -0.594, 20.213], [-3.344, -6.391, 20.22], [-4.828, -3.472, 20.189], [-12.786, -8.505, 20.439], [-5.566, -5.61, 20.392], [-7.065, -2.679, 20.39]]}}, {"contact_face": "(001)", "contact_strains_percent": [-3.5, -5.1], "area_angstrom2": 94.0, "formula": "Ga41Ni73Sb44Si60", "electron_barrier_eV": 0.45, "hole_barrier_eV": 0.09, "interface_energy_J_per_m2": 1.29, "k_mesh": [4, 4, 1], "largest_force_eV_per_angstrom": 0.06, "relaxation_settled": true, "thickest_mixed_layer_angstrom": 0.3, "contact_atoms": 133, "contact_atoms_over_3.6_angstrom_from_the_semiconductors": 95, "structure_from_the_learned_potential": {"lattice_angstrom": [[4.336, 8.672, 0.0], [-8.672, 4.336, 0.0], [3.387, -1.974, 41.501]], "species": ["Ni", "Ni", "Ni", "Ni", "Ni", "Ni", "Si", "Si", "Si", "Si", "Si", "Si", "Si", "Si", "Si", "Si", "Si", "Si", "Ni", "Ni", "Ni", "Ni", "Ni", "Ni", "Ni", "Ni", "Ni", "Ni", "Ni", "Ni", "Sb", "Sb", "Ga", "Sb", "Sb", "Sb", "Ga", "Ga", "Ga", "Ga", "Sb", "Sb", "Sb", "Sb", "Sb", "Ga", "Ga", "Ga", "Ga", "Ga", "Sb", "Sb", "Sb", "Sb", "Sb", "Ga", "Ga", "Ga", "Ga", "Ga", "Sb", "Sb", "Sb", "Sb", "Sb", "Ga", "Ga", "Ga", "Ga", "Ga", "Sb", "Sb", "Sb", "Sb", "Sb", "Ga", "Ga", "Ga", "Ga", "Ga", "Sb", "Sb", "Sb", "Sb", "Sb", "Ga", "Ga", "Ga", "Ga", "Ga", "Sb", "Sb", "Sb", "Sb", "Sb", "Ga", "Ga", "Ga", "Ga", "Ga", "Sb", "Sb", "Sb", "Sb", "Sb", "Ga", "Sb", "Ga", "Ga", "Ni", "Ga", "Sb", "Sb", "Ga", "Sb", "Ga", "Ni", "Ni", "Ni", "Ni", "Ni", "Ni", "Ni", "Ni", "Ni", "Ni", "Ni", "Ni", "Si", "Si", "Si", "Si", "Si", "Si", "Si", "Si", "Si", "Si", "Si", "Si", "Ni", "Ni", "Ni", "Ni", "Ni", "Ni", "Ni", "Ni", "Ni", "Ni", "Ni", "Ni", "Si", "Si", "Si", "Si", "Si", "Si", "Si", "Si", "Si", "Si", "Si", "Si", "Ni", "Ni", "Ni", "Ni", "Ni", "Ni", "Ni", "Ni", "Ni", "Ni", "Ni", "Ni", "Si", "Si", "Si", "Si", "Si", "Si", "Si", "Si", "Si", "Si", "Si", "Si", "Ni", "Ni", "Ni", "Ni", "Ni", "Ni", "Ni", "Ni", "Ni", "Ni", "Ni", "Ni", "Si", "Si", "Si", "Si", "Si", "Si", "Si", "Si", "Si", "Si", "Si", "Si", "Ni", "Ni", "Ni", "Ni", "Ni", "Ni"], "cartesian_positions_angstrom": [[-0.608, 7.618, -16.943], [-4.93, 9.775, -16.899], [-2.014, 4.663, -16.813], [-6.359, 6.888, -16.802], [-7.806, 3.953, -16.796], [-3.439, 1.831, -16.793], [-2.637, 6.784, -16.156], [3.104, 7.529, -16.112], [-1.179, 9.723, -16.128], [-4.065, 3.935, -16.025], [1.699, 4.692, -16.08], [0.275, 1.735, -15.955], [-3.484, 9.01, -15.383], [0.68, 6.924, -15.31], [-4.942, 6.283, -15.15], [-0.547, 3.968, -15.113], [-2.066, 1.08, -15.078], [-6.44, 3.249, -15.081], [-4.174, 11.012, -14.607], [-1.347, 5.939, -14.576], [0.205, 9.029, -14.551], [-5.511, 8.421, -14.516], [-2.599, 3.29, -14.451], [-6.964, 5.362, -14.424], [2.287, 7.711, -13.999], [-4.759, 4.382, -13.932], [0.996, 5.257, -13.932], [-2.007, 9.91, -13.933], [-3.283, 7.323, -13.93], [-0.513, 2.109, -13.77], [-4.298, 12.838, -12.79], [-4.279, 2.208, -12.746], [-2.826, 5.182, -12.737], [-0.879, 7.544, -12.74], [1.499, 3.206, -12.625], [-4.117, 9.359, -12.559], [-5.794, 5.334, -12.133], [1.874, 6.589, -11.856], [-1.758, 2.174, -11.667], [-2.04, 10.56, -11.072], [-2.152, 4.4, -10.168], [2.133, 8.683, -10.051], [2.125, 4.543, -10.032], [-6.518, 4.232, -9.852], [-2.134, 8.246, -9.852], [-0.026, 4.422, -8.518], [-4.251, 4.309, -8.484], [-4.354, 8.664, -8.447], [4.216, 8.69, -8.427], [0.026, 8.688, -8.411], [0.017, 10.853, -6.894], [-4.345, 6.481, -6.916], [-4.339, 10.844, -6.904], [-0.015, 2.226, -6.944], [0.011, 6.517, -6.881], [2.168, 6.504, -5.366], [-2.168, 2.168, -5.366], [-2.168, 6.504, -5.366], [-2.168, 10.84, -5.366], [-6.504, 6.504, -5.366], [2.168, 8.672, -3.833], [-2.168, 4.336, -3.833], [-2.168, 8.672, -3.833], [-6.504, 4.336, -3.833], [-6.504, 8.672, -3.833], [-4.336, 8.672, -2.3], [0.0, 0.0, -2.3], [0.0, 4.336, -2.3], [0.0, 8.672, -2.3], [-4.336, 4.336, -2.3], [-4.336, 10.84, -0.766], [0.0, 2.168, -0.766], [0.0, 6.504, -0.766], [0.0, 10.84, -0.766], [-4.336, 6.504, -0.766], [-2.168, 6.504, 0.766], [-2.168, 10.84, 0.766], [-6.504, 6.504, 0.766], [2.168, 6.504, 0.766], [-2.168, 2.168, 0.766], [-2.168, 8.672, 2.3], [-6.504, 4.336, 2.3], [-6.504, 8.672, 2.3], [2.168, 8.672, 2.3], [-2.168, 4.336, 2.3], [0.0, 4.336, 3.833], [0.0, 8.672, 3.833], [-4.336, 4.336, 3.833], [-4.336, 8.672, 3.833], [0.0, 0.0, 3.833], [0.0, 6.504, 5.366], [0.0, 10.84, 5.366], [-4.336, 6.504, 5.366], [-4.336, 10.84, 5.366], [0.0, 2.168, 5.366], [-6.476, 6.47, 6.944], [2.187, 6.433, 6.95], [-2.208, 2.18, 6.866], [-2.159, 6.537, 6.857], [-2.185, 10.787, 7.002], [-2.058, 4.374, 8.326], [1.919, 8.677, 8.342], [-5.848, 8.605, 8.496], [-2.851, 8.533, 8.508], [-6.381, 4.356, 8.538], [-4.179, 5.215, 9.889], [0.232, 3.151, 10.08], [-0.928, 0.674, 10.432], [0.484, 8.623, 10.673], [-3.286, 7.194, 10.918], [-1.852, 9.479, 10.931], [-4.506, 10.95, 10.946], [-1.086, 6.052, 10.965], [-6.992, 4.964, 11.166], [-3.025, 2.952, 11.2], [-5.605, 8.113, 11.282], [-5.089, 5.932, 12.168], [-0.823, 3.843, 12.242], [-2.365, 11.512, 12.328], [2.0, 9.47, 12.371], [0.77, 6.912, 12.379], [-3.667, 9.065, 12.441], [1.327, 2.698, 12.625], [-4.401, 12.879, 12.76], [-0.22, 10.363, 12.807], [-2.92, 5.017, 12.755], [-1.508, 7.864, 12.912], [2.843, 5.679, 12.944], [-4.955, 3.952, 13.358], [0.811, 4.856, 13.436], [-3.563, 7.066, 13.476], [-0.715, 1.944, 13.503], [2.3, 7.756, 13.706], [-2.168, 9.876, 13.807], [-5.924, 6.342, 14.242], [-3.014, 12.185, 14.437], [-1.575, 4.229, 14.355], [-0.1, 7.088, 14.47], [1.268, 9.995, 14.48], [-4.493, 9.256, 14.57], [-7.943, 5.626, 15.142], [-6.549, 8.435, 15.164], [-2.19, 6.315, 15.173], [-3.616, 3.464, 15.188], [-0.726, 9.156, 15.299], [-5.034, 11.378, 15.308], [1.454, 8.123, 15.88], [-2.891, 10.315, 15.917], [-0.028, 5.192, 15.764], [-4.42, 7.287, 15.749], [-1.448, 2.388, 15.764], [-5.752, 4.575, 15.717], [3.509, 8.955, 16.538], [-0.831, 11.111, 16.527], [2.023, 5.972, 16.532], [-2.365, 8.147, 16.542], [0.594, 3.109, 16.538], [-3.712, 5.278, 16.551], [0.019, 8.815, 17.464], [-4.323, 11.011, 17.49], [-1.403, 5.927, 17.387], [-5.756, 8.074, 17.388], [-2.857, 3.048, 17.4], [-7.167, 5.206, 17.363], [2.093, 9.616, 18.159], [-2.24, 11.776, 18.157], [0.639, 6.696, 18.164], [-3.711, 8.877, 18.181], [-0.809, 3.815, 18.15], [-5.139, 5.983, 18.148], [4.283, 8.572, 18.767], [-0.073, 10.7, 18.762], [2.788, 5.59, 18.762], [-1.547, 7.764, 18.769], [1.356, 2.713, 18.752], [-2.963, 4.917, 18.759], [2.222, 7.734, 19.474], [-2.128, 9.898, 19.488], [0.74, 4.829, 19.502], [-3.6, 7.015, 19.509], [-0.702, 1.974, 19.519], [-5.016, 4.127, 19.502], [1.328, 9.987, 20.368], [-2.991, 12.156, 20.36], [-0.127, 7.091, 20.38], [-4.482, 9.271, 20.394], [-1.577, 4.193, 20.375], [-5.907, 6.347, 20.365], [-0.722, 9.22, 21.107], [-5.042, 11.415, 21.102], [-2.19, 6.295, 21.104], [-6.533, 8.437, 21.099], [-3.631, 3.417, 21.127], [-7.964, 5.581, 21.117], [1.446, 8.126, 21.697], [-2.896, 10.296, 21.703], [-0.015, 5.214, 21.71], [-4.355, 7.387, 21.71], [-1.466, 2.342, 21.736], [-5.788, 4.501, 21.724], [3.49, 8.91, 22.488], [-0.853, 11.066, 22.489], [2.064, 5.999, 22.378], [-2.293, 8.175, 22.42], [0.593, 3.097, 22.478], [-3.745, 5.283, 22.481], [0.056, 8.833, 23.32], [-4.271, 11.022, 23.33], [-1.424, 5.907, 23.319], [-5.768, 8.051, 23.326], [-2.89, 3.044, 23.355], [-7.195, 5.2, 23.334], [2.108, 9.641, 24.098], [-2.217, 11.804, 24.122], [0.646, 6.703, 23.972], [-3.726, 8.875, 23.996], [-0.833, 3.779, 24.064], [-5.147, 5.934, 24.121]]}, "structure_relaxed_in_r2scan": {"lattice_angstrom": [[4.336, 8.672, 0.0], [-8.672, 4.336, 0.0], [3.377, -1.966, 41.438]], "species": ["Ni", "Ni", "Ni", "Ni", "Ni", "Ni", "Si", "Si", "Si", "Si", "Si", "Si", "Si", "Si", "Si", "Si", "Si", "Si", "Ni", "Ni", "Ni", "Ni", "Ni", "Ni", "Ni", "Ni", "Ni", "Ni", "Ni", "Ni", "Sb", "Sb", "Ga", "Sb", "Sb", "Sb", "Ga", "Ga", "Ga", "Ga", "Sb", "Sb", "Sb", "Sb", "Sb", "Ga", "Ga", "Ga", "Ga", "Ga", "Sb", "Sb", "Sb", "Sb", "Sb", "Ga", "Ga", "Ga", "Ga", "Ga", "Sb", "Sb", "Sb", "Sb", "Sb", "Ga", "Ga", "Ga", "Ga", "Ga", "Sb", "Sb", "Sb", "Sb", "Sb", "Ga", "Ga", "Ga", "Ga", "Ga", "Sb", "Sb", "Sb", "Sb", "Sb", "Ga", "Ga", "Ga", "Ga", "Ga", "Sb", "Sb", "Sb", "Sb", "Sb", "Ga", "Ga", "Ga", "Ga", "Ga", "Sb", "Sb", "Sb", "Sb", "Sb", "Ga", "Sb", "Ga", "Ga", "Ni", "Ga", "Sb", "Sb", "Ga", "Sb", "Ga", "Ni", "Ni", "Ni", "Ni", "Ni", "Ni", "Ni", "Ni", "Ni", "Ni", "Ni", "Ni", "Si", "Si", "Si", "Si", "Si", "Si", "Si", "Si", "Si", "Si", "Si", "Si", "Ni", "Ni", "Ni", "Ni", "Ni", "Ni", "Ni", "Ni", "Ni", "Ni", "Ni", "Ni", "Si", "Si", "Si", "Si", "Si", "Si", "Si", "Si", "Si", "Si", "Si", "Si", "Ni", "Ni", "Ni", "Ni", "Ni", "Ni", "Ni", "Ni", "Ni", "Ni", "Ni", "Ni", "Si", "Si", "Si", "Si", "Si", "Si", "Si", "Si", "Si", "Si", "Si", "Si", "Ni", "Ni", "Ni", "Ni", "Ni", "Ni", "Ni", "Ni", "Ni", "Ni", "Ni", "Ni", "Si", "Si", "Si", "Si", "Si", "Si", "Si", "Si", "Si", "Si", "Si", "Si", "Ni", "Ni", "Ni", "Ni", "Ni", "Ni"], "cartesian_positions_angstrom": [[-0.585, 7.624, -16.926], [-4.91, 9.781, -16.88], [-2.007, 4.645, -16.791], [-6.335, 6.899, -16.765], [-7.802, 3.925, -16.775], [-3.413, 1.847, -16.758], [-2.617, 6.78, -16.15], [3.082, 7.529, -16.109], [-1.172, 9.736, -16.127], [-4.075, 3.954, -16.017], [1.699, 4.706, -16.075], [0.286, 1.726, -15.95], [-3.461, 9.001, -15.386], [0.665, 6.918, -15.28], [-4.928, 6.281, -15.131], [-0.529, 3.95, -15.106], [-2.046, 1.096, -15.041], [-6.438, 3.245, -15.059], [-4.175, 10.986, -14.647], [-1.349, 5.906, -14.559], [0.227, 9.04, -14.581], [-5.499, 8.431, -14.527], [-2.598, 3.321, -14.456], [-6.962, 5.365, -14.434], [2.285, 7.699, -14.003], [-4.764, 4.39, -13.918], [0.997, 5.236, -13.925], [-1.998, 9.911, -13.925], [-3.282, 7.32, -13.944], [-0.488, 2.121, -13.749], [-4.307, 12.802, -12.839], [-4.261, 2.218, -12.76], [-2.858, 5.199, -12.744], [-0.88, 7.564, -12.775], [1.55, 3.216, -12.595], [-4.095, 9.341, -12.564], [-5.91, 5.221, -12.133], [1.83, 6.654, -11.843], [-1.702, 2.189, -11.651], [-2.028, 10.518, -11.078], [-2.172, 4.417, -10.193], [2.127, 8.711, -10.053], [2.122, 4.611, -10.035], [-6.506, 4.177, -9.814], [-2.151, 8.211, -9.837], [-0.046, 4.419, -8.525], [-4.234, 4.319, -8.466], [-4.347, 8.675, -8.435], [4.216, 8.679, -8.424], [0.017, 8.692, -8.4], [0.018, 10.856, -6.889], [-4.35, 6.492, -6.91], [-4.347, 10.844, -6.894], [-0.018, 2.225, -6.95], [0.012, 6.516, -6.882], [2.168, 6.504, -5.366], [-2.168, 2.168, -5.366], [-2.168, 6.504, -5.366], [-2.168, 10.84, -5.366], [-6.504, 6.504, -5.366], [2.168, 8.672, -3.833], [-2.168, 4.336, -3.833], [-2.168, 8.672, -3.833], [-6.504, 4.336, -3.833], [-6.504, 8.672, -3.833], [-4.336, 8.672, -2.3], [0.0, 0.0, -2.3], [0.0, 4.336, -2.3], [0.0, 8.672, -2.3], [-4.336, 4.336, -2.3], [-4.336, 10.84, -0.766], [0.0, 2.168, -0.766], [0.0, 6.504, -0.766], [0.0, 10.84, -0.766], [-4.336, 6.504, -0.766], [-2.168, 6.504, 0.766], [-2.168, 10.84, 0.766], [-6.504, 6.504, 0.766], [2.168, 6.504, 0.766], [-2.168, 2.168, 0.766], [-2.168, 8.672, 2.3], [-6.504, 4.336, 2.3], [-6.504, 8.672, 2.3], [2.168, 8.672, 2.3], [-2.168, 4.336, 2.3], [0.0, 4.336, 3.833], [0.0, 8.672, 3.833], [-4.336, 4.336, 3.833], [-4.336, 8.672, 3.833], [0.0, 0.0, 3.833], [0.0, 6.504, 5.366], [0.0, 10.84, 5.366], [-4.336, 6.504, 5.366], [-4.336, 10.84, 5.366], [0.0, 2.168, 5.366], [-6.477, 6.478, 6.95], [2.182, 6.43, 6.947], [-2.204, 2.187, 6.862], [-2.149, 6.56, 6.848], [-2.175, 10.788, 6.992], [-2.093, 4.396, 8.322], [1.936, 8.679, 8.353], [-5.847, 8.61, 8.511], [-2.836, 8.55, 8.493], [-6.388, 4.348, 8.544], [-4.189, 5.218, 9.899], [0.164, 3.166, 10.073], [-0.949, 0.722, 10.453], [0.512, 8.628, 10.682], [-3.259, 7.173, 10.969], [-1.851, 9.427, 10.932], [-4.515, 10.958, 10.988], [-1.066, 6.026, 11.035], [-6.992, 4.965, 11.163], [-3.094, 2.93, 11.272], [-5.593, 8.103, 11.264], [-5.095, 5.909, 12.168], [-0.857, 3.815, 12.279], [-2.355, 11.507, 12.322], [2.004, 9.453, 12.39], [0.774, 6.948, 12.393], [-3.658, 9.044, 12.452], [1.34, 2.717, 12.646], [-4.378, 12.888, 12.771], [-0.244, 10.311, 12.856], [-2.921, 4.98, 12.804], [-1.505, 7.903, 12.966], [2.838, 5.644, 12.955], [-4.94, 3.929, 13.368], [0.786, 4.873, 13.431], [-3.562, 7.038, 13.46], [-0.724, 1.937, 13.511], [2.318, 7.745, 13.717], [-2.201, 9.902, 13.837], [-5.906, 6.334, 14.245], [-3.008, 12.186, 14.447], [-1.578, 4.222, 14.39], [-0.08, 7.081, 14.486], [1.267, 9.975, 14.502], [-4.498, 9.236, 14.585], [-7.946, 5.634, 15.139], [-6.569, 8.432, 15.156], [-2.19, 6.339, 15.174], [-3.629, 3.454, 15.202], [-0.746, 9.145, 15.3], [-5.036, 11.377, 15.324], [1.446, 8.114, 15.925], [-2.91, 10.317, 15.966], [-0.041, 5.195, 15.802], [-4.437, 7.282, 15.786], [-1.457, 2.383, 15.798], [-5.766, 4.58, 15.752], [3.517, 8.954, 16.536], [-0.826, 11.1, 16.52], [2.025, 5.957, 16.526], [-2.367, 8.14, 16.548], [0.595, 3.107, 16.533], [-3.697, 5.272, 16.541], [-0.001, 8.819, 17.471], [-4.351, 11.026, 17.514], [-1.422, 5.942, 17.404], [-5.77, 8.075, 17.402], [-2.874, 3.057, 17.418], [-7.18, 5.219, 17.376], [2.094, 9.619, 18.14], [-2.237, 11.778, 18.134], [0.642, 6.694, 18.14], [-3.707, 8.885, 18.16], [-0.812, 3.815, 18.128], [-5.137, 5.976, 18.131], [4.286, 8.571, 18.788], [-0.075, 10.687, 18.778], [2.792, 5.584, 18.786], [-1.539, 7.772, 18.798], [1.358, 2.715, 18.771], [-2.961, 4.916, 18.78], [2.207, 7.744, 19.448], [-2.151, 9.916, 19.471], [0.724, 4.837, 19.479], [-3.613, 7.026, 19.483], [-0.716, 1.982, 19.5], [-5.023, 4.126, 19.481], [1.34, 9.988, 20.369], [-2.975, 12.156, 20.359], [-0.112, 7.078, 20.374], [-4.464, 9.26, 20.391], [-1.564, 4.193, 20.364], [-5.894, 6.348, 20.352], [-0.73, 9.22, 21.047], [-5.048, 11.42, 21.045], [-2.195, 6.299, 21.056], [-6.535, 8.448, 21.048], [-3.628, 3.431, 21.088], [-7.966, 5.589, 21.065], [1.441, 8.124, 21.692], [-2.9, 10.305, 21.704], [-0.017, 5.214, 21.709], [-4.364, 7.382, 21.709], [-1.468, 2.354, 21.735], [-5.782, 4.511, 21.715], [3.504, 8.91, 22.434], [-0.84, 11.065, 22.435], [2.09, 5.992, 22.328], [-2.28, 8.171, 22.369], [0.612, 3.092, 22.425], [-3.724, 5.28, 22.444], [0.046, 8.845, 23.277], [-4.272, 11.045, 23.309], [-1.429, 5.924, 23.291], [-5.779, 8.061, 23.305], [-2.908, 3.055, 23.344], [-7.204, 5.206, 23.297], [2.119, 9.645, 24.024], [-2.204, 11.812, 24.06], [0.659, 6.708, 23.893], [-3.723, 8.874, 23.921], [-0.826, 3.784, 23.982], [-5.141, 5.93, 24.053]]}}], "notes_on_the_results": {"notes": ["the chemical potentials given are in the middle of the range that the two crystals allow; the search could add or remove atoms at those, as if from a reservoir, and the interface energy includes what that gained; had the two crystals been their only source, with pure elements left over, the same cells would give about 1.8 J/m², or less if those elements reacted in turn", "at hole barriers under −0.07 eV the Fermi level is inside r²SCAN's own valence band, whose holes may hold the barrier up", "the calculated gap is 0.2 to 0.4 eV narrower than the measured one"]}, "run_times": ["structure search with the learned potential PET-MAD, 4 runs (155 to 256 atoms): 959 to 2,121 s each on 16 vCPUs (AMD EPYC).", "r²SCAN relaxation in our DFT code, 3 runs (218 to 256 atoms): 323 to 400 s each on 60 vCPUs (AMD EPYC, Intel Xeon).", "r²SCAN single point in our DFT code (234 atoms): 917 s on 60 vCPUs (AMD EPYC).", "r²SCAN single point in our DFT code, 2 runs (218 to 256 atoms): 236 to 288 s each on 60 vCPUs (AMD EPYC).", "r²SCAN relaxation in our DFT code (155 atoms): 150 s on 16 vCPUs (AMD EPYC).", "r²SCAN single point in our DFT code (155 atoms): 375 s on 16 vCPUs (AMD EPYC)."]}